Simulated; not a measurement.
{"formula": "YbCd6", "space_group": "I23", "property": "the elastic constants, and the bulk, shear and Young's moduli, in a hybrid", "method": {"name": "small strains in a hybrid, starting from the crystal as relaxed in r²SCAN0", "program": "dft", "run_in": "r²SCAN0", "in_general": "The crystal is strained slightly along each independent direction, in the hybrid that relaxed it and its own magnetic order. Each cell's atoms are relaxed on a coarse k-mesh, and r²SCAN's change of stress on a fine one corrects for that, except in a magnetic or correlated insulator, or where a strain nearly closes r²SCAN's gap. The moduli are Hill's means at 0 K. The DFT code relaxes the crystal and each strained cell's atoms, and gives the stresses. Our own scripts combine them and fit the constants.", "caveats": ["In the real crystal, the Cd₄ tetrahedron at the centre of each cluster takes several orientations at random. Here they all have the same idealised one, with corners on the threefold axes."]}, "values": {"bulk_modulus_in_GPa": null, "shear_modulus_in_GPa": null, "Young's_modulus_in_GPa": null}, "structure": {"cell": {"a": 15.647}, "sites": [["Yb", "24f", -0.0019, 0.1879, 0.3], ["Cd", "24f", -0.0003, 0.2395, 0.0928], ["Cd", "8c", 0.4341, 0.4341, 0.4341], ["Cd", "24f", 0.1993, 0.1172, 0.3403], ["Cd", "8c", 0.1571, 0.1571, 0.1571], ["Cd", "24f", -0.0015, 0.4044, 0.3419], ["Cd", "12d", 0.408, 0, 0], ["Cd", "8c", 0.8289, 0.8289, 0.8289], ["Cd", "24f", 0.8001, 0.8836, 0.6543], ["Cd", "12e", 0.1844, 0, 0.5]], "relaxed_in": "r²SCAN0", "starting_structure": "one of 1971 from the Crystallography Open Database, in which we moved one misplaced Cd site"}, "notes_on_the_results": {"notes": ["There are no elastic constants in r²SCAN0. The strained cells are first relaxed in r²SCAN, from r²SCAN0's structure. There a strain of about 2% moves atoms by up to 0.78 Å, too far for the stresses to be taken as linear in it. So in that functional, and at that lattice, the crystal is very soft along that motion, or unstable. Atoms of the site Cd2 move furthest, one of them roughly along [110], under the strain ε₃ = −2%, ε₆ = +3%."]}, "run_times": {"this_calculation": ["r²SCAN relaxation in a fixed cell for the elastic constants (84 atoms, 4×4×4 k-mesh, 5 steps): 38 min on 16 vCPUs (AMD EPYC).", "r²SCAN relaxation in a fixed cell for the elastic constants, 2 runs (84 atoms, 4×4×4 k-mesh): 5.2 h (9 steps) and 7.8 h (11 steps) on 32 vCPUs (AMD EPYC).", "Together these used 424 vCPU-hours."]}}